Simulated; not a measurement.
{"formula": "PtSnSe4", "space_group": "C2/m", "property": "band gap", "method": {"name": "HSE06, without phonons or spin–orbit coupling, but for the values that name the coupling", "program": "dft", "known_error": "In our tests on nine compounds of Pd, Pt or Ir without moments, none an oxide, fluoride or chloride, HSE06 missed the measured gap by 0.3 eV on average, either way."}, "notes": ["The change that spin–orbit coupling makes to the gap is from HSE06 made self-consistent with it.", "Coordinates of k are in the reciprocal axes of the conventional cell."], "caution": "The crystal's structure or ground state is in some doubt; see the notes after the results.", "structure": {"cell": {"a": 11.817, "b": 3.775, "c": 6.51, "beta": 100.85}, "sites": [["Pt", "2a", 0, 0, 0], ["Sn", "2d", 0, 0.5, 0.5], ["Se", "4i", 0.129, 0, 0.3553], ["Se", "4i", 0.3808, 0, 0.1054]], "relaxed_in": "r²SCAN+rVV10", "starting_structure": "a calculated one from the Open Quantum Materials Database"}, "values": {"band_gap_eV": 1.04, "gap_type": "indirect", "valence_top_at": "Γ", "conduction_bottom_at": "zone-boundary point k = (0.5, 0.5, −0.5)", "least_direct_gap_eV": 1.63, "least_direct_gap_at": "Γ", "band_gap_with_spin_orbit_eV": 0.99, "least_direct_gap_with_spin_orbit_eV": 1.58}, "ground_state": {"method": "r²SCAN+rVV10", "program": "dft", "energy_above_hull_meV_per_atom": 7, "band_gap_eV": 0.75, "band_gap_with_spin_orbit_eV": 0.72, "magnetic_order": "none"}, "notes_on_the_results": {"notes": ["The remaining notes are on the crystal's structure and ground state.", "The crystal's relaxation began in space group P-1 with 6 atoms in the primitive cell, and ended within 0.03 Å of the higher symmetry of space group C2/m.", "The crystal lies 7 meV per atom above another structure of this formula, one from our own calculations in space group P-1."]}, "run_times": {"this_property": ["HSE06 single point with band energies, 2 runs (6 atoms): 10 s (30 k-points, bands at 2 k-points) and 17 s (108 k-points, bands at 8 k-points) on 16 vCPUs (AMD EPYC).", "HSE06 single point (6 atoms, 108 k-points): 38 s on 16 vCPUs (AMD EPYC).", "HSE06+SOC single point with band energies (6 atoms, 30 k-points, bands at 2 k-points): 53 s on 16 vCPUs (AMD EPYC).", "Together these used 31 vCPU-minutes."]}}